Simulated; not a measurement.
{"formula": "Nb2Cr2C3", "space_group": "C2/m", "property": "electric field gradients and quadrupole couplings", "method": {"name": "r²SCAN", "program": "dft", "known_error": "In our tests on 74 crystals, none a known magnet or with a U, 83 quadrupole couplings lay typically 10% from the measured ones, but small ones can be far off, and in four salts with nearly degenerate d orbitals Fe's Mössbauer splittings were mostly 1.6 to 3 times too large."}, "notes": ["The gradients are for atoms at rest. Vzz is the tensor's principal value of largest size. A coupling is the size of eQVzz/h, for the isotope's tabulated quadrupole moment Q (Stone, IAEA, INDC(NDS)-0833, 2021). A site's number counts its element's sites in the structure's order.", "The gradients are those of the magnetic state, whose order, uneven filling of the orbitals or slight distortion can give a site a gradient or an asymmetry that the structure's symmetry forbids. Where it makes a site's atoms differ, the largest is given. An NQR line leaves out the hyperfine field of that order, which would split it.", "The remaining notes are on the crystal's structure and ground state.", "r²SCAN can give a metal moments that are too large, or that the real one lacks, and can choose the wrong order."], "caution": "Some of these results are doubtful; see the notes after them.", "values": {"sites": {"Nb": {"Vzz_1e21_V_per_m2": 6.0, "asymmetry": 0.21, "Vzz_axis": "towards a neighbouring C", "isotope": "93Nb", "quadrupole_coupling_size_MHz": 46.4, "highest_NQR_line_MHz": 7.71}, "Cr": {"Vzz_1e21_V_per_m2": -3.9, "asymmetry": 0.28, "isotope": "53Cr", "quadrupole_coupling_size_MHz": 14.1, "highest_NQR_line_MHz": 7.16}, "C1": {"Vzz_1e21_V_per_m2": -0.84, "asymmetry": 0.58}, "C2": {"Vzz_1e21_V_per_m2": 0.18, "asymmetry": 0.87}}}, "structure": {"cell": {"a": 10.358, "b": 3.085, "c": 5.13, "beta": 108.28}, "sites": [["Nb", "4i", 0.387, 0, 0.1561], ["Cr", "4i", 0.1542, 0, 0.3408], ["C", "2a", 0, 0, 0], ["C", "4i", 0.2456, 0, 0.7432]], "relaxed_in": "r²SCAN", "starting_structure": "a calculated one from the Alexandria database"}, "ground_state": {"method": "r²SCAN", "program": "dft", "energy_above_hull_meV_per_atom": 0, "magnetic_order": "antiferromagnetic"}, "notes_on_the_results": {"notes": ["By Löwdin's projections, Nb's d orbitals hold 4.00 electrons, and dxy + dx²−y² − (dxz + dyz)/2 − dz² is −0.04, with z along the axis of Vzz. These counts move charge from anions to cations, so they compare only between sites with like neighbours, and to about 0.03 electron. A positive imbalance makes Vzz more positive, but uneven p orbitals, which aren't counted, often outweigh it.", "At Cr, C1 and C2, a coarser mesh of k-points may change the gradient by up to a quarter, or by 0.04 × 10²¹ V/m² where it is small.", "Where the asymmetry is near 1, Vzz's sign and axis say little."]}, "run_times": {"this_property": ["r²SCAN single point with electric field gradients, 2 runs (14 atoms, spin-polarised): 52 s (576 k-points) and 82 s (1,200 k-points) on 16 vCPUs (AMD EPYC).", "r²SCAN single point (14 atoms, 576 k-points, spin-polarised): 56 s on 16 vCPUs (AMD EPYC).", "Together these used 51 vCPU-minutes."]}}